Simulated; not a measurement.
{"formula": "Cs2Ho2NpSe6", "space_group": "C2/m", "property": "altermagnetism and spin splitting", "method": {"name": "r²SCAN+rVV10", "program": "our DFT code", "known_error": "Its classing of a given order agreed with a second analysis for all 137 antiferromagnets in our tests, so it is as sure as the calculated order and structure."}, "notes": ["The class leaves out the moments of the 4f electrons that are held in the core, and so holds only while those have no order of their own.", "The values leave out spin–orbit coupling.", "The remaining notes are on the crystal's structure and ground state.", "Ho is calculated as trivalent, with its 4f electrons held in the core, so their moment and levels are left out. Its PAW file is pslibrary's, regenerated with an added f projector that was set by agreement with VASP.", "A partly filled 5f shell has several states in r²SCAN, and a calculation can end in one that is up to 0.1 eV per atom above the lowest, with another gap and another ranking of the magnetic orders.", "The moments on neptunium are the spins alone, without the orbital moment, which opposes the spin and is usually as large or larger. The real moments on neptunium, and their order, may be quite different, or they may vanish.", "r²SCAN puts the filled 5f levels of neptunium too high and the empty ones too low, so the real gap may be much wider than r²SCAN's.", "With spin–orbit coupling a gap in r²SCAN+rVV10 is usually too narrow, so it needn't be nearer the real one than the gap without.", "The ground state's values with spin–orbit coupling are our DFT code's without it, plus the changes that VASP finds in r²SCAN, since our DFT code can't add it with our PAW files that hold 4f electrons in the core.", "r²SCAN+rVV10 can choose the wrong magnetic order, or give one to a crystal that really has none."], "caution": "The crystal's structure or ground state is in some doubt; see the notes after the results.", "structure": {"cell": {"a": 7.148, "b": 12.393, "c": 8.815, "beta": 105.95}, "sites": [["Cs", "4g", 0, 0.1682, 0], ["Ho", "4h", 0, 0.3332, 0.5], ["Np", "2c", 0, 0, 0.5], ["Se", "4i", 0.2698, 0, 0.3168], ["Se", "8j", 0.228, 0.1653, 0.6834]], "relaxed_in": "r²SCAN+rVV10", "starting_structure": "a calculated one from the Alexandria database"}, "values": {"is_altermagnet_without_4f_moments": false, "largest_spin_moment_within_a_sphere_without_4f_moments_μB": 3.05}, "ground_state": {"method": "r²SCAN+rVV10", "program": "our DFT code", "energy_above_hull_meV_per_atom": 0, "magnetic_order_without_4f_moments": "antiferromagnetic"}, "notes_on_the_results": {"notes": ["In the calculated order, spins are opposed in 2/3 of the Np–Np pairs at 7.15 Å and in all at 8.82 Å. The real crystal's pattern can be another.", "It isn't an altermagnet, since a translation takes one spin's atoms to the other's, which makes the two spins' bands the same at every k-point. None of the orders that were searched is one.", "The remaining notes are on the crystal's structure and ground state.", "The spins lie 7.1 Å or more apart and hardly couple, so they would be paramagnetic at all but the lowest temperatures.", "The ground state's band edges weren't searched for again with spin–orbit coupling, so its gap with that may be too wide."]}}